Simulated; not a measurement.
{"formula": "Tm2CdS4", "space_group": "Fd-3m", "property": "relaxed structure and ground state", "method": {"name": "PBE0", "program": "our DFT code", "in_general": "The crystal is relaxed with density functional theory in our DFT code, a plane-wave PAW code, using PBE0, a hybrid functional with a quarter of exact exchange, with spin. DFT starts from a learned potential's guess (PET-MAD or PET-OMat) where that lies near the starting structure, and from the starting structure too where the guess goes far. A few collinear magnetic orders are tried wherever a moment survives, and the relaxation keeps the starting symmetry unless such an order lowers it. All this is at 0 K, for perfectly ordered crystals, without zero-point energy, spin–orbit coupling, a Hubbard U or long-range dispersion forces. Here r²SCAN relaxes each crystal first and searches its magnetic orders. PBE0 then relaxes it again on a coarser k-mesh, and its energy is corrected to the usual mesh by the change that r²SCAN shows between the two. In HSE06, where we tested it, that leaves an error of about 2 meV per atom in an insulator, and up to 20 in a metal. Where both functionals give a crystal no moments and a gap of over 0.15 eV, and r²SCAN shows that the coarser mesh displaces its structure, that is corrected in the same way.", "caveats": ["Tm's empty 4f level may really lie below the conduction band, and narrow the gap.", "PBE0 is meant for wide gaps. In our tests, those that it put under 5 eV were 0.5 eV too wide on average, though ZnO's and AgCl's were a little too narrow.", "Holding 4f in the core can leave false steps in formation energy against La and Lu, which keep it in the valence. We haven't measured them in PBE0. A frozen 4f shell overstates the lanthanides' contraction. In our r²SCAN tests against measured cells, insulators' volumes were typically 2% too large with Pr or Nd and 1 to 2% too small with Dy to Tm, against 0.5% too large with Y, La or Lu.", "Our PAW files hold the 4f electrons of Tm in the core, as those of a trivalent ion, so its 4f moments and levels are left out unless a method treats that shell by name."]}, "notes": ["Tm is calculated as trivalent, with its 4f electrons held in the core, so their moment and levels are left out. Its PAW file is pslibrary's, regenerated by Quantum ESPRESSO 7.5's atomic code with an added f projector that was set by agreement with VASP."], "structure": {"origin_choice": 2, "cell": {"a": 11.123}, "sites": [["Tm", "16c", 0, 0, 0], ["Cd", "8b", 0.375, 0.375, 0.375], ["S", "32e", 0.242, 0.242, 0.242]], "relaxed_in": "PBE0", "starting_structure": "a calculated one from the Materials Project", "before_relaxation": {"space_group": "Fd-3m", "origin_choice": 2, "cell": {"a": 11.115}, "sites": [["Tm", "16c", 0, 0, 0], ["Cd", "8b", 0.375, 0.375, 0.375], ["S", "32e", 0.242, 0.242, 0.242]]}}, "values": {"volume_Å3_per_atom": 24.58, "density_g_per_cm3": 5.58, "band_gap_eV": 2.82, "least_direct_gap_eV": 2.82, "magnetic_order_without_4f_moments": "none"}, "notes_on_the_results": {"notes": ["Relaxed Tm₂CdS₄: space group Fd-3m, 14 atoms in the primitive cell, 24.58 Å³ per atom, 5.58 g/cm³", "Neighbours: Tm has 6 S at 2.70 Å [TmS₆ octahedron, angles 86 to 94°]. Cd has 4 S at 2.56 Å [CdS₄ tetrahedron]. S has 1 Cd at 2.56 Å and 3 Tm at 2.70 Å. The shortest Tm–Tm distance is 3.93 Å.", "Formation energy: −1.909 eV per atom, from hcp Tm (space group P6_3/mmc, with weak antiferromagnetic 5d moments in PBE0), hcp Cd (space group P6_3/mmc) and orthorhombic S₈ (space group Fddd).", "Holding 4f in the core can leave false steps in formation energy against La and Lu, which keep it in the valence. We haven't measured them in PBE0. A frozen 4f shell overstates the lanthanides' contraction. In our r²SCAN tests against measured cells, insulators' volumes were typically 2% too large with Pr or Nd and 1 to 2% too small with Dy to Tm, against 0.5% too large with Y, La or Lu. Tm's empty 4f level may really lie below the conduction band, and narrow the gap.", "Magnetism: no moments. Tm's 4f moment is left out, since its 4f electrons are held in the core.", "r²SCAN had relaxed the crystal to 24.51 Å³ per atom.", "Band gap (PBE0): 2.82 eV, direct, at Γ. On this structure r²SCAN's gap is 1.62 eV, and direct. PBE0 is meant for wide gaps. In our tests, those that it put under 5 eV were 0.5 eV too wide on average, though ZnO's and AgCl's were a little too narrow."]}, "run_times": {"this_calculation": ["The learned potential PET-OMat, first guess at the structure, which DFT may not use (14 atoms): 7 s on 4 vCPUs (AMD EPYC).", "Our DFT code, r²SCAN single point, 4 runs (14 atoms): from 4 s (16 k-points) to 10 s (3×3×3 k-mesh, spin-polarised) on 4 vCPUs (AMD EPYC), summing to 28 s.", "Our DFT code, r²SCAN relaxation (14 atoms, 3×3×3 k-mesh, 5 steps): 10 s on 4 vCPUs (AMD EPYC).", "Our DFT code, PBE0 relaxation (14 atoms, 16 k-points, 3 steps): 1.9 min on 16 vCPUs (Intel Xeon).", "Our DFT code, r²SCAN single point with band energies, 2 runs (14 atoms, 3×3×3 k-mesh): 6 s (bands at 2 k-points) and 9 s (bands at 20 k-points) on 4 vCPUs (AMD EPYC).", "Our DFT code, PBE0 single point (14 atoms, 3×3×3 k-mesh): 27 s on 16 vCPUs (Intel Xeon).", "Together these used 41 vCPU-minutes."]}}